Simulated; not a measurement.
{"formula": "C8H2CdCl2O4", "space_group": "P2_1/c", "property": "band gap under pressure", "method": {"name": "r²SCAN+rVV10, from cells of slightly less and more volume with the shape and atoms relaxed, at 0 K", "program": "dft", "known_error": "In our tests of r²SCAN on nine mostly stiff crystals without moments, the gap's dE/d ln V was on average 1.0 eV from the measured one and its dE/dP 7 meV per GPa, though a soft crystal's error per GPa can be many times that."}, "notes": ["Its molecules, chains or layers are only weakly bound to one another, so the modulus, and any slope per GPa, is rough.", "The remaining notes are on the crystal's structure and ground state.", "The gap in r²SCAN+rVV10 is typically 20 to 30% too narrow, by our tests."], "structure": {"cell": {"a": 16.416, "b": 6.953, "c": 7.534, "beta": 93.73}, "sites": [["Cd", "4e", 0.0592, 0.1176, 0.2043], ["H", "4e", 0.2204, 0.0383, 0.9387], ["H", "4e", 0.3127, 0.1023, 0.6397], ["C", "4e", 0.1025, 0.6994, 0.391], ["C", "4e", 0.1557, 0.1026, 0.5736], ["C", "4e", 0.185, 0.7441, 0.9697], ["C", "4e", 0.211, 0.5612, 0.0324], ["C", "4e", 0.2405, 0.6036, 0.4804], ["C", "4e", 0.293, 0.5365, 0.0885], ["C", "4e", 0.3214, 0.6301, 0.5395], ["C", "4e", 0.3488, 0.6861, 0.0878], ["O", "4e", 0.0625, 0.698, 0.7771], ["O", "4e", 0.0748, 0.5362, 0.4294], ["O", "4e", 0.0828, 0.1123, 0.5055], ["O", "4e", 0.1823, 0.2246, 0.6866], ["Cl", "4e", 0.3861, 0.0641, 0.0514], ["Cl", "4e", 0.449, 0.6454, 0.1564]], "relaxed_in": "r²SCAN+rVV10", "starting_structure": "a measured one from the Crystallography Open Database"}, "values": {"gap_slope_with_pressure_meV_per_GPa": -134, "gap_slope_with_log_volume_eV": 1.92, "least_direct_gap_slope_with_log_volume_eV": 2.18, "hydrostatic_bulk_modulus_GPa": 14.4}, "ground_state": {"method": "r²SCAN+rVV10", "program": "dft", "energy_above_hull_meV_per_atom": 270, "band_gap_eV": 3.08, "magnetic_order": "none"}, "notes_on_the_results": {"notes": ["With 2% less and more volume (steps of 0.02 in ln V), and the shape and atoms relaxed, the pressure changes by +0.33 and −0.25 GPa, which is a bulk modulus of 14.4 GPa. Each 1% of volume changes a by 0.41%, b by 0.14% and c by 0.50%, and the angles too.", "The r²SCAN+rVV10 gap changes by −36 meV when squeezed and by +41 meV when stretched, so dE/d ln V is 1.92 eV and dE/dP is −133.9 meV per GPa.", "The least direct gap changes by −42 meV when squeezed and by +45 meV when stretched, so its dE/d ln V is 2.18 eV and its dE/dP is −151.7 meV per GPa.", "The remaining notes are on the crystal's structure and ground state.", "Its volume ends 7% smaller than in the measured structure from which it began. The calculation leaves out thermal and zero-point expansion."]}, "run_times": {"this_property": ["r²SCAN+rVV10 relaxation in a fixed cell, 9 runs (68 atoms, 50 k-points): from 42 s (3 steps) to 2.3 min (7 steps) on 16 vCPUs (Intel Xeon), summing to 12 min.", "r²SCAN+rVV10 single point with band energies, 3 runs (68 atoms, 12 k-points): from 19 s (bands at 26 k-points) to 24 s (bands at 25 k-points) on 16 vCPUs (Intel Xeon), summing to 63 s.", "Together these used 3.4 vCPU-hours."]}}